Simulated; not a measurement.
{"formula": "Mg2InAl", "space_group": "I4/mmm", "property": "plasma frequency and Fermi velocity", "method": {"name": "r²SCAN", "program": "The DFT code and BoltzTraP2 26.3.1", "known_error": "In our tests on 28 metals, its plasma frequencies missed the measured ones by 13% in the median and were mostly too high, most of all in the magnets Fe and FeSn, at 1.7 and 2.6 times the measured."}, "notes": ["BoltzTraP2 interpolated the bands from 1590 irreducible k-points. The sums over the Fermi surface are at 300 K, without spin–orbit coupling. The plasma frequency is Drude's, unscreened. All electrons are taken to have one mean free path λ, which isn't calculated. Correlations that make electrons heavier are left out."], "structure": {"cell": {"a": 4.376, "c": 8.654}, "sites": [["Mg", "4d", 0, 0.5, 0.25], ["In", "2a", 0, 0, 0], ["Al", "2b", 0, 0, 0.5]], "relaxed_in": "r²SCAN", "starting_structure": "a calculated one from the Alexandria database"}, "values": {"plasma_frequency_eV": 9.19, "rms_fermi_velocity_1e5_m_per_s": 13.7, "resistivity_times_mean_free_path_1e-16_ohm_m2": 8.2, "lowest_plasma_frequency_eV": 8.46, "highest_plasma_frequency_eV": 9.53, "resistivity_times_mean_free_path_along_best_axis_1e-16_ohm_m2": 7.67, "resistivity_times_mean_free_path_along_worst_axis_1e-16_ohm_m2": 9.52}, "ground_state": {"method": "r²SCAN", "program": "dft", "energy_above_hull_meV_per_atom": 52, "magnetic_order": "none"}, "notes_on_the_results": {"notes": ["The plasma frequency is 9.53 eV in the ab plane and 8.46 along c, with a root mean square of 9.19. On their own k-mesh, these sums have 0.36 states per eV and atom at the Fermi level.", "The resistivity times λ is 7.67 × 10⁻¹⁶ Ω m² in the ab plane and 9.52 along c, with a harmonic mean of 8.20."]}, "run_times": {"this_property": ["r²SCAN single point with band energies, 4 runs (4 atoms, 600 k-points): from 11 s (bands at 89 k-points) to 27 s (bands at 320 k-points) on 4 vCPUs (Intel Xeon), summing to 69 s.", "r²SCAN single point with band energies (4 atoms, 600 k-points, bands at 1,590 k-points): 12 s on 16 vCPUs (Intel Xeon).", "BoltzTraP2, band interpolation and Boltzmann transport, 3 runs (4 atoms, 4 bands): from 6 s (288 irreducible k-points) to 17 s (1,590 irreducible k-points) on 4 vCPUs (AMD EPYC), summing to 32 s.", "Together these used 9.9 vCPU-minutes."]}}